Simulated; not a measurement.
{"formula": "YNbCo4B4", "space_group": "P4/mmm", "property": "orbital make-up of the electronic states", "method": {"name": "r²SCAN, with Löwdin's projections of the states", "program": "our DFT code", "known_error": "In our tests on 61 crystals, our DFT code and VASP agreed within 0.05 eV on a centre and 1 point on a share nine times in ten, but another choice of orbitals often changes a share by 10 to 60% of itself, and typically moves a centre by 0.1 eV, or by 0.3 for an early metal's d and 0.7 for a metal's p."}, "notes": ["Our DFT code projects the states on free atoms' orbitals, made orthogonal by Löwdin's method, and our own script averages over energy, so counts and shares are approximate.", "A shell's centre is the mean energy of the middle 80% of its filled states, over all its element's atoms, and its marks are the means around their 10% and 90% points. Its count includes its share of the bonds, so a formally empty shell has one too.", "Energies are from the Fermi level, and states are counted down to −12 eV, or −17 for Y 4d, Nb 4d and B 2p. A shell may have gaps between its marks, so its centre is a mean and needn't be a level. Weight in a distant band can pull a mark far out, and the centre too.", "Densities of states are of both spins, and are converged to about 5%, except beside narrow peaks and in dips. Those at the Fermi level are averaged over about 0.1 eV, so beside a steep edge they take in its tail.", "The rest of the states lies in shells that aren't named, such as most elements' outer s, or in no orbital, as between the atoms. Most metals' empty p shells aren't projected on, so their neighbours' counts and shares take in part of that weight.", "The d shell of Y is wide enough to take in part of the neighbours' states, so its weight in the filled states and at the Fermi level can be too high.", "The remaining notes are on the crystal's structure and ground state.", "r²SCAN puts the magnetic metals Cr, Fe and Co too low in energy beside many of their compounds, so one that has been made can seem unstable, most of all where that element is among its competing phases."], "structure": {"cell": {"a": 3.457, "c": 8.884}, "sites": [["Y", "1a", 0, 0, 0], ["Nb", "1d", 0.5, 0.5, 0.5], ["Co", "4i", 0, 0.5, 0.2686], ["B", "2g", 0, 0, 0.3943], ["B", "2h", 0.5, 0.5, 0.1617]], "relaxed_in": "r²SCAN", "starting_structure": "a calculated one, made by putting other elements into a structure from the Materials Project or the Crystallography Open Database and relaxing it with the learned potential PET-OMat"}, "values": {"filled_shells": {"Y 4d": {"electrons_per_atom": 2.1, "centre_eV": -3.02, "lower_mark_eV": -7.7, "upper_mark_eV": -0.4}, "Nb 4d": {"electrons_per_atom": 4.0, "centre_eV": -3.35, "lower_mark_eV": -7.6, "upper_mark_eV": -0.5}, "Co 3d": {"electrons_per_atom": 7.8, "centre_eV": -2.31, "lower_mark_eV": -4.7, "upper_mark_eV": -0.7}, "B 2p": {"electrons_per_atom": 2.6, "centre_eV": -3.78, "lower_mark_eV": -6.6, "upper_mark_eV": -1.4}}, "states_at_the_fermi_level_per_eV_per_atom": 0.59, "mean_states_per_eV_per_atom_in_ranges_from_the_fermi_level": {"−1.5 to 0 eV": 0.92, "−0.3 to 0 eV": 0.6, "0 to 0.3 eV": 0.46, "0 to 1.5 eV": 0.51}, "shares_at_the_fermi_level_percent": {"Co 3d": 57, "Nb 4d": 20, "B 2p": 11, "Y 4d": 7, "the rest": 5}, "states_at_the_fermi_level_per_eV_per_atom_of_its_element": {"Y 4d": 0.41, "Nb 4d": 1.17, "Co 3d": 0.85, "B 2p": 0.17}}, "ground_state": {"method": "r²SCAN", "program": "our DFT code", "energy_above_hull_meV_per_atom": 42, "magnetic_order": "none"}, "notes_on_the_results": {"notes": ["Within 1.5 eV of the Fermi level the density of states, per eV and atom and averaged over about 0.1 eV, is highest (1.34) at −1.35 eV. Within 1.5 eV of the Fermi level it is lowest (0.26) at +0.55 eV."]}, "run_times": {"this_property": ["Our DFT code, r²SCAN single point with density of states (10 atoms, 400 k-points, 2,888-point k-mesh for the density of states): 14 s on 16 vCPUs (AMD EPYC)."]}}